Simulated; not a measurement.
{"formula": "MgFe2Pd9", "space_group": "P4/mmm", "property": "relaxed structure and formation energy", "method": {"name": "r²SCAN", "program": "dft", "known_error": "On magnetic metals in our tests, it missed measured formation enthalpies by 0.08 eV per atom and volumes by 2% on average. Its competing phases and elements may have used any of our builds. Put on one zero, their energies agreed within 0.13 meV per atom in nine of ten, but about one magnetic run in fifty ended in another state."}, "notes": ["A learned potential took the relaxation's first steps, and DFT finished it. No distortion of lower symmetry was looked for, except any that an order of spins or orbitals brings, so the crystal may be unstable against one.", "The hull is built from a list of measured and predicted phases of these elements, in the same method. Most of those were relaxed by a learned potential and then loosely by DFT, which in a few left the potential's cell as it was.", "In our tests the cohesive energies of 22 transition metals missed by 0.4 eV per atom on average, and a compound carries its elements' errors in proportion.", "The states at the Fermi level are averaged over about 0.1 eV.", "A label such as Pd1 counts that element's sites, in the structure's order.", "The formation energy is relative to hcp Mg, ferromagnetic bcc Fe and fcc Pd (ferromagnetic in r²SCAN, unlike the real metal; the moments lower that metal by about 10 meV per Pd atom).", "Our list of phases has no other structure of this formula, so none was compared.", "r²SCAN puts the magnetic metals Cr, Fe and Co too low in energy beside many of their compounds, so one that has been made can seem unstable, most of all where that element is among its competing phases. In our tests, the formation energies of CoSb, Co₂P, Zr₂Co, HfCo₂, FeGe, FeSi and Cr₃Si lay about 0.1 to 0.2 eV per atom above measured ones, but those of Pt's alloys with Cr or Fe (CrPt₃, FePt, FePt₃ and Fe₃Pt) lay about as far below.", "r²SCAN can give a metal moments that are too large, or that the real one lacks, and can choose the wrong order."], "structure": {"cell": {"a": 3.886, "c": 11.634}, "sites": [["Mg", "1a", 0, 0, 0], ["Fe", "2g", 0, 0, 0.3325], ["Pd", "1c", 0.5, 0.5, 0], ["Pd", "2e", 0, 0.5, 0.5], ["Pd", "2h", 0.5, 0.5, 0.3366], ["Pd", "4i", 0, 0.5, 0.1737]], "relaxed_in": "r²SCAN", "before_relaxation": {"source": "a calculated one from the Alexandria database", "space_group": "P4/mmm", "cell": {"a": 3.918, "c": 11.736}, "sites": [["Mg", "1a", 0, 0, 0], ["Fe", "2g", 0, 0, 0.3325], ["Pd", "1c", 0.5, 0.5, 0], ["Pd", "2e", 0, 0.5, 0.5], ["Pd", "2h", 0.5, 0.5, 0.3368], ["Pd", "4i", 0, 0.5, 0.1737]]}}, "values": {"formation_energy_eV_per_atom": -0.259, "energy_above_hull_meV_per_atom": 6, "cohesive_energy_eV_per_atom": 4.25, "band_gap_eV": 0.0, "states_at_fermi_level_per_eV_per_atom": 0.69, "unenhanced_sommerfeld_coefficient_mJ_per_K2_per_mol_of_atoms": 1.62, "density_g_per_cm3": 10.34, "volume_Å3_per_atom": 14.64, "magnetic_order": "ferromagnetic", "kind_of_order_is_decided_in_this_method": true, "net_moment_μB_per_formula_unit": 9.14, "dimensions_of_bonding": 3, "is_polar": false, "nearest_neighbours_Å": {"Fe–Pd": 2.68, "Pd–Pd": 2.71, "Mg–Pd": 2.75}, "neighbours": {"Mg": "12 Pd (4 at 2.75 and 8 at 2.80 Å) [cuboctahedron]", "Fe": "12 Pd (4 at 2.68 and 8 at 2.75 Å) [cuboctahedron]", "Pd1": "4 Mg at 2.75 Å and 8 Pd at 2.80 Å [cuboctahedron]", "Pd2": "8 Pd (4 at 2.72 and 4 at 2.75 Å) and 4 Fe at 2.75 Å [cuboctahedron]", "Pd3": "8 Pd (4 at 2.71 and 4 at 2.72 Å) and 4 Fe at 2.75 Å [cuboctahedron]", "Pd4": "2 Fe at 2.68 Å, 8 Pd (2 at 2.71, 4 at 2.75 and 2 at 2.80 Å) and 2 Mg at 2.80 Å [cuboctahedron]"}, "shortest_distances_of_other_pairs_Å": {"Mg–Fe": 3.87, "Mg–Mg": 3.89, "Fe–Fe": 3.89}, "lowest_mixture_of_other_formulas": [{"formula": "Fe2Pd7", "space_group": "Fmmm", "share_of_atoms": 0.75, "formation_energy_eV_per_atom": -0.157, "structure_is_by_analogy": true}, {"formula": "MgPd2", "space_group": "Pnma", "share_of_atoms": 0.25, "formation_energy_eV_per_atom": -0.587, "structure_is_from": "the Materials Project"}], "energy_above_that_mixture_meV_per_atom": 6}, "run_times": {"relaxation_and_ground_state": ["The learned potential PET-OMat, first guess at the structure, which DFT may not use (12 atoms): 8 s on 4 vCPUs (Intel Xeon).", "r²SCAN single point, 8 runs (12 atoms): from 18 s (50 k-points, spin-polarised) to 56 s (243 k-points, spin-polarised, light settings) on 4 vCPUs (Intel Xeon), summing to 4.7 min.", "r²SCAN single point, 14 runs (spin-polarised): from 9 s (24 atoms, 98 k-points, light settings) to 94 s (48 atoms, 64 k-points, light settings) on 16 vCPUs, summing to 8.0 min.", "r²SCAN relaxation (12 atoms, 200 k-points, spin-polarised, 5 steps): 23 s on 16 vCPUs (Intel Xeon).", "r²SCAN single point with band energies (12 atoms, 648 k-points, bands at 126 k-points, spin-polarised): 78 s on 16 vCPUs (Intel Xeon).", "Together these used 2.9 vCPU-hours."]}}